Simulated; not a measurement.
{"formula": "CaIrZnAl", "space_group": "Amm2", "property": "electric field gradients and quadrupole couplings", "method": {"name": "r²SCAN", "program": "dft", "known_error": "These runs use's own PAW data, which differ from the ground state's."}, "notes": ["The gradients are for atoms at rest. Vzz is the tensor's principal value of largest size. A coupling is the size of eQVzz/h, for the isotope's tabulated quadrupole moment Q (Stone, IAEA, INDC(NDS)-0833, 2021). A site's number counts its element's sites in the structure's order.", "Spin–orbit coupling is left out, which can move the gradients at and beside Ir. In our tests it moved some heavy elements' by next to nothing, and Bi's in Bi₂Se₃ by over half."], "caution": "Some of these results are doubtful; see the notes after them.", "structure": {"cell": {"a": 7.201, "b": 4.104, "c": 10.621}, "sites": [["Ca", "2a", 0, 0, 0], ["Ca", "2b", 0.5, 0, 0.1146], ["Ir", "2a", 0, 0, 0.271], ["Ir", "2b", 0.5, 0, 0.8307], ["Zn", "4c", 0.3104, 0, 0.3972], ["Al", "4c", 0.1916, 0, 0.7285]], "relaxed_in": "r²SCAN", "starting_structure": "a calculated one from the Open Quantum Materials Database"}, "values": {"sites": {"Ca1": {"Vzz_1e21_V_per_m2": -4.43, "asymmetry": 0.55, "isotope": "43Ca", "quadrupole_coupling_size_MHz": 4.37, "highest_NQR_line_MHz": 0.907}, "Ca2": {"Vzz_1e21_V_per_m2": 3.84, "asymmetry": 0.8, "isotope": "43Ca", "quadrupole_coupling_size_MHz": 3.78, "highest_NQR_line_MHz": 0.755}, "Ir1": {"Vzz_1e21_V_per_m2": -7.43, "asymmetry": 0.23, "Vzz_axis": "along b", "isotope": "191Ir", "quadrupole_coupling_size_MHz": 147, "highest_NQR_line_MHz": 74.0}, "Ir2": {"Vzz_1e21_V_per_m2": 10.3, "asymmetry": 0.77, "Vzz_axis": "along b", "isotope": "191Ir", "quadrupole_coupling_size_MHz": 203, "highest_NQR_line_MHz": 111}, "Zn": {"Vzz_1e21_V_per_m2": 4.92, "asymmetry": 0.16, "isotope": "67Zn", "quadrupole_coupling_size_MHz": 14.5, "highest_NQR_line_MHz": 4.33}, "Al": {"Vzz_1e21_V_per_m2": 3.31, "asymmetry": 0.72, "isotope": "27Al", "quadrupole_coupling_size_MHz": 11.7, "highest_NQR_line_MHz": 3.25}}}, "ground_state": {"method": "r²SCAN", "program": "dft", "energy_above_hull_meV_per_atom": 87, "magnetic_order": "none"}, "notes_on_the_results": {"notes": ["At Ir1, a coarser mesh of k-points changes the gradient by 7%.", "By Löwdin's projections in the DFT code, Ir1's d orbitals hold 8.40 electrons, and dxy + dx²−y² − (dxz + dyz)/2 − dz² is +0.09, with z along the axis of Vzz; Ir2's d orbitals hold 8.48 electrons, and dxy + dx²−y² − (dxz + dyz)/2 − dz² is −0.04, with z along the axis of Vzz. These counts move charge from anions to cations, so they compare only between sites with like neighbours, and to about 0.03 electron. A positive imbalance makes Vzz more positive, but uneven p orbitals, which aren't counted, often outweigh it.", "The gradient at Ir1 and Ir2 is less sure than the known error says.", "At Ca1, Ca2, Zn and Al, a coarser mesh of k-points may change the gradient by up to a quarter, or by 0.04 × 10²¹ V/m² where it is small.", "Where the asymmetry is near 1, Vzz's sign and axis say little."]}, "run_times": {"this_property": ["r²SCAN single point with electric field gradients (8 atoms, 2,700 k-points): 3.5 min on 4 vCPUs (Intel Xeon).", "r²SCAN single point with electric field gradients on a coarser k-mesh as a check (8 atoms, 1,344 k-points): 2.5 min on 4 vCPUs (Intel Xeon).", "r²SCAN single point (8 atoms, 540 k-points): 38 s on 4 vCPUs (Intel Xeon).", "Together these used 26 vCPU-minutes."]}}